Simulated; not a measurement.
{"formula": "BaCuZn2F8", "space_group": "P-1", "property": "band gap and magnetic moments under pressure", "method": {"name": "r²SCAN, from cells of slightly less and more volume with the shape and atoms relaxed, at 0 K", "program": "dft", "known_error": "In our tests of r²SCAN on nine mostly stiff crystals without moments, the gap's dE/d ln V was on average 1.0 eV from the measured one and its dE/dP 7 meV per GPa, though a soft crystal's error per GPa can be many times that, and those tests say nothing of a magnet's slopes."}, "notes": ["The remaining notes are on the crystal's structure and ground state.", "r²SCAN can choose the wrong magnetic order, or give one to a crystal that really has none."], "caution": "The crystal's structure or ground state is in some doubt; see the notes after the results.", "values": {"gap_slope_with_pressure_meV_per_GPa": -74.2, "gap_slope_with_log_volume_eV": 2.84, "least_direct_gap_slope_with_log_volume_eV": 3.01, "log_moment_slope_with_log_volume": 0.15, "hydrostatic_bulk_modulus_GPa": 38.3}, "structure": {"cell": {"a": 4.589, "b": 5.078, "c": 7.572, "alpha": 85, "beta": 90.75, "gamma": 83.06}, "sites": [["Ba", "1a", 0, 0, 0], ["Cu", "1b", 0, 0, 0.5], ["Zn", "2i", 0.4651, 0.4556, 0.6868], ["F", "2i", 0.1333, 0.772, 0.324], ["F", "2i", 0.1554, 0.7554, 0.71], ["F", "2i", 0.3542, 0.2827, 0.4782], ["F", "2i", 0.4368, 0.2729, 0.9164]], "relaxed_in": "r²SCAN", "starting_structure": "a calculated one from the Alexandria database"}, "ground_state": {"method": "r²SCAN", "program": "dft", "energy_above_hull_meV_per_atom": 102, "band_gap_eV": 1.41, "magnetic_order": "ferromagnetic", "kind_of_order_is_decided_in_this_method": false}, "notes_on_the_results": {"notes": ["With 2% less and more volume (steps of 0.02 in ln V), and the shape and atoms relaxed, in the same magnetic order, the pressure changes by +0.83 and −0.71 GPa, which is a bulk modulus of 38.3 GPa. Each 1% of volume changes a by 0.43%, b by 0.49% and c by 0.16%, and the angles too.", "The r²SCAN gap changes by −54 meV when squeezed and by +59 meV when stretched, so dE/d ln V is 2.84 eV and dE/dP is −74.2 meV per GPa.", "The least direct gap changes by −58 meV when squeezed and by +62 meV when stretched, so its dE/d ln V is 3.01 eV and its dE/dP is −78.5 meV per GPa.", "The integral of the spin density's size, which is 0.09 μB per atom, changes by −0.29% when squeezed and by +0.31% when stretched, so d ln m/d ln V is 0.15. The net moment doesn't change.", "The remaining notes are on the crystal's structure and ground state.", "The magnetic order is undecided, since the lowest states are too close to rank with confidence.", "Without a U, the gap in r²SCAN of a compound with moments on an open d shell can be several times too narrow."]}, "run_times": {"this_property": ["r²SCAN relaxation in a fixed cell, 11 runs (12 atoms, 224 k-points, spin-polarised): from 29 s to 47 s (both of those: 5 steps) on 16 vCPUs (AMD EPYC), summing to 7.1 min.", "r²SCAN single point with band energies, 3 runs (12 atoms, 224 k-points, bands at 84 k-points, spin-polarised): 26 to 27 s each on 16 vCPUs (AMD EPYC), summing to 80 s.", "Together these used 2.2 vCPU-hours."]}}